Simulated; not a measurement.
{"formula": "SrLaAu2", "space_group": "Fm-3m", "property": "Mössbauer parameters", "of": {"nucleus": "197Au"}, "method": {"name": "r²SCAN", "program": "dft", "known_error": "In our tests on ten salts, and no alloy, its splittings missed the measured ones by 0.4 mm/s on average, and by as much where they were small."}, "notes": ["The parameters are for atoms at rest. They are calculated with harder PAW data than usual. Velocities are for the γ ray of 77.3 keV.", "The line was fitted to shifts from −1.47 to +2.45 mm/s, so one outside that range may be further off.", "The values leave out spin–orbit coupling."], "values": {"sites": {"Au": {"isomer_shift_mm_per_s": null, "quadrupole_splitting_mm_per_s": 0}}}, "structure": {"cell": {"a": 7.551}, "sites": [["Sr", "4a", 0, 0, 0], ["La", "4b", 0.5, 0.5, 0.5], ["Au", "8c", 0.25, 0.25, 0.25]], "relaxed_in": "r²SCAN", "starting_structure": "a calculated one from the Alexandria database"}, "ground_state": {"method": "r²SCAN", "program": "dft", "energy_above_hull_meV_per_atom": 51, "magnetic_order": "none"}, "notes_on_the_results": {"notes": ["At Au the isomer shift comes out as +6.83 mm/s.", "By Löwdin's projections, Au's d orbitals hold 9.64 electrons. These counts move charge from anions to cations, so they compare only between sites with like neighbours, and to about 0.03 electron.", "The isomer shift is against a source in Pt, from the density at the nucleus by a straight line that is fitted to the measured shifts of 12 sites. It misses those by nearly a fifth of their range, so the shift isn't given as a value.", "The remaining notes are on the crystal's structure and ground state.", "Another structure of this formula, one from Alexandria in space group Amm2, lies 28 meV per atom below the crystal."]}, "run_times": {"this_property": ["r²SCAN single point with electric field gradients, 2 runs (4 atoms, 800 eV cutoff): 43 s (15×15×15 k-mesh) and 2.5 min (21×21×21 k-mesh) on 4 vCPUs (Intel Xeon).", "r²SCAN single point (4 atoms, 2,000 k-points): 15 s on 4 vCPUs (Intel Xeon).", "Together these used 14 vCPU-minutes."]}}